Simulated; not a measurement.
{"formula": "Cu3VSe4", "space_group": "P-43m", "property": "phonon spectrum", "method": {"name": "harmonic phonons by finite displacements in r²SCAN", "program": "The DFT code for the forces and phonopy 4.13 for the interpolation, with our own scripts for the force constants and sums", "known_error": "In our tests of r²SCAN on insulators without moments, the highest optical frequency at Γ, without any longitudinal shift, was typically 1.3% from the measured one (91 crystals) and the entropy at 298 K 1.2% (62), with nine in ten within about 6 and 4%, but one soft polar mode was 30% too low."}, "notes": ["The force constants are from frozen waves at 4 distinct wavevectors, on a superlattice that is at least 11 Å across.", "The LO–TO splitting is from Born charges and ε∞ found by perturbation theory with r²SCAN.", "The optical frequencies at Γ are without the shift of the longitudinal modes.", "The sums over the modes are given whether or not the crystal survives to each temperature, and leave out anharmonicity and thermal expansion.", "An instability between the calculated wavevectors could be missed, as could a weak one to a uniform strain.", "The Debye temperature is that of a Debye spectrum with the same mean frequency, and can lie far from the usual one, which rests on the sound waves.", "The dispersion's lines are in the reciprocal axes of the conventional cell, and run from Γ up to the wave that doubles the primitive cell. A point with * is interpolated, which is least sure for the lowest branches, and can make a real mode imaginary. At ζ = 0 the longitudinal modes have their shift for that direction.", "The remaining notes are on the crystal's structure and ground state.", "r²SCAN puts Cu's and Ag's filled d levels too high, so such a compound's gap is typically 0.6 to 1.1 eV too narrow, and can close."], "values": {"has_imaginary_modes": false, "highest_frequency_cm-1": 359, "optical_frequencies_at_gamma_cm-1": [76, 76, 76, 138, 138, 138, 164, 164, 164, 191, 191, 199, 199, 199, 211, 211, 211, 231, 350, 350, 350], "highest_longitudinal_frequency_at_gamma_cm-1": 353, "frequencies_at_zone_boundary_cm-1": {"X": [39, 39, 71, 71, 79, 83, 130, 137, 137, 162, 162, 164, 186, 196, 200, 200, 202, 203, 210, 210, 237, 350, 352, 352], "M": [40, 66, 71, 71, 86, 86, 109, 138, 143, 163, 163, 165, 194, 195, 195, 200, 203, 203, 210, 210, 240, 353, 353, 358], "R": [46, 46, 46, 92, 92, 92, 106, 106, 166, 167, 167, 167, 196, 196, 196, 204, 204, 204, 208, 208, 242, 359, 359, 359]}, "dispersion_cm-1": {"(ζ, 0, 0)": {"ζ = 0": [0, 0, 0, 76, 76, 76, 138, 138, 140, 165, 165, 165, 191, 191, 199, 199, 199, 211, 211, 211, 231, 350, 350, 353], "ζ = 1/8*": [14, 14, 28, 75, 75, 77, 138, 138, 139, 164, 164, 165, 190, 192, 199, 199, 199, 210, 211, 211, 232, 350, 350, 353], "ζ = 1/4*": [26, 26, 53, 74, 74, 79, 137, 138, 138, 163, 163, 164, 188, 193, 199, 199, 201, 207, 211, 211, 234, 351, 351, 351], "ζ = 3/8*": [35, 35, 72, 72, 72, 82, 133, 137, 137, 162, 162, 164, 186, 195, 200, 200, 201, 205, 211, 211, 236, 350, 352, 352], "ζ = 1/2": [39, 39, 71, 71, 79, 83, 130, 137, 137, 162, 162, 164, 186, 196, 200, 200, 202, 203, 210, 210, 237, 350, 352, 352]}, "(ζ, ζ, 0)": {"ζ = 0": [0, 0, 0, 76, 76, 76, 138, 138, 140, 165, 165, 165, 191, 191, 199, 199, 199, 211, 211, 211, 231, 350, 350, 353], "ζ = 1/8*": [20, 24, 36, 75, 75, 78, 136, 138, 141, 163, 164, 165, 190, 191, 199, 199, 200, 209, 211, 211, 233, 350, 351, 352], "ζ = 1/4*": [40, 44, 63, 70, 76, 81, 128, 138, 142, 161, 163, 164, 189, 193, 199, 201, 201, 204, 211, 211, 236, 351, 352, 353], "ζ = 3/8*": [46, 56, 70, 73, 80, 84, 117, 138, 143, 162, 163, 164, 191, 195, 199, 200, 202, 203, 211, 211, 239, 352, 352, 356], "ζ = 1/2": [40, 66, 71, 71, 86, 86, 109, 138, 143, 163, 163, 165, 194, 195, 195, 200, 203, 203, 210, 210, 240, 353, 353, 358]}, "(ζ, ζ, ζ)": {"ζ = 0": [0, 0, 0, 76, 76, 76, 138, 138, 140, 165, 165, 165, 191, 191, 199, 199, 199, 211, 211, 211, 231, 350, 350, 353], "ζ = 1/8*": [27, 27, 43, 73, 77, 77, 136, 136, 142, 163, 163, 166, 191, 191, 199, 200, 200, 208, 211, 211, 234, 351, 351, 352], "ζ = 1/4*": [47, 47, 65, 74, 79, 79, 127, 127, 149, 162, 162, 167, 192, 192, 201, 201, 201, 203, 210, 210, 238, 353, 353, 354], "ζ = 3/8*": [50, 50, 53, 85, 85, 88, 114, 114, 160, 165, 165, 167, 195, 195, 198, 203, 203, 203, 209, 209, 241, 357, 357, 357], "ζ = 1/2": [46, 46, 46, 92, 92, 92, 106, 106, 166, 167, 167, 167, 196, 196, 196, 204, 204, 204, 208, 208, 242, 359, 359, 359]}}, "density_of_states": {"bin_width_cm-1": 20, "percent_of_modes": [0, 2, 7, 10, 6, 2, 7, 4, 13, 13, 21, 4, 1, 0, 0, 0, 0, 12]}, "mean_frequency_cm-1": 175, "mean_frequency_by_element_cm-1": {"Cu": 145, "V": 297, "Se": 166}, "debye_temperature_of_the_mean_frequency_K": 335, "widest_gap_cm-1": 108, "branch_groups": [{"branches": 6, "range_cm-1": [0, 92], "kinetic_energy_percent": {"Se": 50, "Cu": 46}}, {"branches": 6, "range_cm-1": [106, 168], "kinetic_energy_percent": {"Cu": 51, "Se": 41}}, {"branches": 8, "range_cm-1": [186, 211], "kinetic_energy_percent": {"Se": 63, "Cu": 37}}, {"branches": 1, "range_cm-1": [231, 242], "kinetic_energy_percent": {"Se": 86, "Cu": 14}}, {"branches": 3, "range_cm-1": [350, 359], "kinetic_energy_percent": {"V": 75, "Se": 23}}], "zero_point_energy_meV_per_atom": 32.5, "vibrational_free_energy_meV_per_atom": {"50 K": 32, "100 K": 28, "200 K": 8, "298 K": -22, "600 K": -157, "1000 K": -395}, "vibrational_entropy_J_per_K_mol_atoms": {"50 K": 4.2, "100 K": 11.9, "200 K": 24.9, "298 K": 33.9, "600 K": 50.7, "1000 K": 63.3}, "isochoric_heat_capacity_J_per_K_mol_atoms": {"50 K": 7.3, "100 K": 15.3, "200 K": 21.5, "298 K": 23.2, "600 K": 24.5, "1000 K": 24.8}, "isochoric_specific_heat_at_298_K_J_per_g_K": 0.333, "mean_on_site_force_constant_N_per_m": {"Cu": 92, "V": 295, "Se": 155}, "rms_displacement_along_one_axis_at_298_K_Å": {"Cu": 0.117, "V": 0.084, "Se": 0.101}, "rms_displacement_along_one_axis_at_0_K_Å": {"Cu": 0.049, "V": 0.039, "Se": 0.042}}, "measured": ["Measured on VCu3Se4 (P-43m): highest zone-centre phonon 343.3 cm⁻¹ (nanostructure, Raman).", "Measured on VCu3Se4 (P-43m): highest zone-centre phonon 345.8 cm⁻¹ (nanostructure, Raman at 633 nm)."], "structure": {"cell": {"a": 5.582}, "sites": [["Cu", "3c", 0, 0.5, 0.5], ["V", "1b", 0.5, 0.5, 0.5], ["Se", "4e", 0.2573, 0.2573, 0.2573]], "relaxed_in": "r²SCAN", "starting_structure": "a calculated one from the Materials Project"}, "ground_state": {"method": "r²SCAN", "program": "dft", "energy_above_hull_meV_per_atom": 0, "magnetic_order": "none"}, "notes_on_the_results": {"notes": ["The zone's boundary is listed only where a wave doubles the cell. The softest mode there has 55% of its kinetic energy on Se and 37% on Cu, and moves the atoms mostly across the wavevector. Cu moves furthest."]}, "run_times": {"this_property": ["r²SCAN single point (8 atoms, 432 k-points): 19 s on 4 vCPUs (AMD EPYC).", "r²SCAN single point, 15 runs: from 22 s (8 atoms, 432 k-points) to 82 s (16 atoms, 216 k-points) on 16 vCPUs (AMD EPYC), summing to 14 min.", "r²SCAN DFPT permittivity and Born charges with their ground state (8 atoms, 128 k-points, further k-points of its own for the field's response): 27 s on 4 vCPUs (AMD EPYC).", "phonopy, phonon spectrum and thermal properties from given force constants (8 atoms): 2 s on 4 vCPUs (AMD EPYC).", "phonopy, phonon density of states from given force constants (8 atoms): 2 s on 4 vCPUs (AMD EPYC).", "phonopy, phonon dispersion from given force constants (8 atoms): 2 s on 4 vCPUs (AMD EPYC).", "Together these used 3.7 vCPU-hours."]}}